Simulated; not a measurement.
{"formula": "BaLaAuSi3", "space_group": "Fmmm", "property": "plasma frequency and Fermi velocity", "method": {"name": "r²SCAN", "program": "The DFT code and BoltzTraP2 26.3.1", "known_error": "In our tests on 28 metals, its plasma frequencies missed the measured ones by 13% in the median and were mostly too high, most of all in the magnets Fe and FeSn, at 1.7 and 2.6 times the measured."}, "notes": ["BoltzTraP2 interpolated the bands from 129 irreducible k-points. The sums over the Fermi surface are at 300 K, without spin–orbit coupling. The plasma frequency is Drude's, unscreened. All electrons are taken to have one mean free path λ, which isn't calculated. Correlations that make electrons heavier are left out."], "structure": {"cell": {"a": 8.388, "b": 9.402, "c": 14.698}, "sites": [["Ba", "8f", 0.25, 0.25, 0.25], ["La", "8h", 0, 0.2393, 0], ["Au", "8i", 0, 0, 0.336], ["Si", "8i", 0, 0, 0.1598], ["Si", "16n", 0.2456, 0, 0.0794]], "relaxed_in": "r²SCAN", "starting_structure": "a calculated one from the Open Quantum Materials Database"}, "values": {"plasma_frequency_eV": 2.47, "rms_fermi_velocity_1e5_m_per_s": 3.26, "resistivity_times_mean_free_path_1e-16_ohm_m2": 28.7, "lowest_plasma_frequency_eV": 1.91, "highest_plasma_frequency_eV": 2.81, "resistivity_times_mean_free_path_along_best_axis_1e-16_ohm_m2": 22.6, "resistivity_times_mean_free_path_along_worst_axis_1e-16_ohm_m2": 42.4}, "ground_state": {"method": "r²SCAN", "program": "dft", "energy_above_hull_meV_per_atom": 32, "magnetic_order": "none"}, "notes_on_the_results": {"notes": ["The plasma frequency is 2.81 eV along a, 2.59 along c and 1.91 along b, with a root mean square of 2.47. On their own k-mesh, these sums have 0.53 states per eV and atom at the Fermi level.", "The resistivity times λ is 22.6 × 10⁻¹⁶ Ω m² along a, 27.2 along c and 42.4 along b, with a harmonic mean of 28.7."]}, "run_times": {"this_property": ["r²SCAN single point with band energies, 3 runs (12 atoms, 189 k-points): from 12 s (bands at 58 k-points) to 30 s (bands at 320 k-points) on 16 vCPUs (AMD EPYC), summing to 57 s.", "BoltzTraP2, band interpolation and Boltzmann transport, 2 runs (12 atoms, 5 bands): 3 s (58 irreducible k-points) and 3 s (129 irreducible k-points) on 4 vCPUs (AMD EPYC).", "Together these used 16 vCPU-minutes."]}}